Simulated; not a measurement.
{"formula": "La2ZnMnO6", "space_group": "C2/m", "property": "magnetic ground state among collinear orders", "method": {"name": "r²SCAN+U (U = 1.7 eV on Mn)", "program": "dft", "known_error": "On oxides and halides with a U in our tests, it told rightly whether a magnet has a net moment or is an antiferromagnet in 158 of 184, missed measured ordered moments by 0.3 μB on average, and gave an order to 10 of 11 that really have none. Its competing phases and elements may have used one too. Put on one zero, their energies agreed within 0.13 meV per atom in nine of ten, but about one magnetic run in fifty ended in another state."}, "notes": ["The moments are spins alone, and a site's is that within a sphere whose radius is about 0.4 of its atom's shortest bond.", "In our tests on oxides, the gap in r²SCAN with a U missed measured ones by 0.5 eV on average, and was about as often too wide as too narrow."], "caution": "Some of these results are doubtful; see the notes after them.", "values": {"magnetic_order": "antiferromagnetic", "kind_of_order_is_decided_in_this_method": true, "net_moment_μB_per_formula_unit": 0.0, "site_moments_μB": {"Mn": [2.61, -2.61]}, "list_of_orders": [{"order": "the ground state's order (spins opposed in 2/3 of the Mn–Mn pairs at 5.48 Å, half at 5.52 Å and none at 5.56 Å)", "energy_meV_per_magnetic_atom": -2.7}, {"order": "spins opposed in 2/3 of the Mn–Mn pairs at 5.48 Å, half at 5.52 Å and all at 5.56 Å", "energy_meV_per_magnetic_atom": -2.6}, {"order": "spins opposed in none of the Mn–Mn pairs at 5.48 Å, all at 5.52 Å and all at 5.56 Å", "energy_meV_per_magnetic_atom": -2.0}, {"order": "spins opposed in 2/3 of the Mn–Mn pairs at 5.48 Å, none at 5.52 Å and all at 5.56 Å", "energy_meV_per_magnetic_atom": -0.3}, {"order": "parallel spins", "energy_meV_per_magnetic_atom": 0}]}, "structure": {"cell": {"a": 9.515, "b": 5.475, "c": 5.561, "beta": 125.34}, "sites": [["La", "4i", 0.2497, 0, 0.7436], ["Zn", "2a", 0, 0, 0], ["Mn", "2d", 0, 0.5, 0.5], ["O", "4i", 0.2608, 0, 0.185], ["O", "8j", 0.0417, 0.2579, 0.3035]], "relaxed_in": "r²SCAN+U (U = 1.7 eV on Mn)", "starting_structure": "a calculated one from the Alexandria database"}, "ground_state": {"method": "r²SCAN+U", "program": "dft", "energy_above_hull_meV_per_atom": 0}, "notes_on_the_results": {"notes": ["By their coarse meshes of k-points, the list's energies can be several meV off.", "Spins are opposed in 2/3 of the Mn–Mn pairs at 5.48 Å and in half at 5.52 Å. The spins form alternating (110) layers, 4.5 Å apart.", "This is the lowest state found from seven collinear starts. The list's distances and energies, per Mn, are from rougher runs with fewer k-points, on the structure relaxed from parallel spins. With the full k-points, and relaxed only where that promised a gain, this state lies 2.8 meV per Mn below parallel spins. Relaxing this order promised next to no gain, so its structure is the one to which the parallel start relaxed. The list leaves out further states, from +0.1 up."]}}